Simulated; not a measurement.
{"material": "amorphous SiO₂/largely crystalline HfO₂ with an oxide layer of 50% Sr and 50% Ti", "family": "dipole layers between amorphous silica and largely crystalline hafnia", "design": {"dopant": "Sr", "codopant": "Ti", "share": 50}, "added_cations_1e14_per_cm2": {"Sr": 3.63, "Ti": 3.63}, "method": "Learned potentials made this structure. NEP89 quenched the two films, and PET-MAD relaxed them, and then, with every mass set to 25 u, melted the middle of the stack at 5000 K, held it at 3200 K for 4.5 ps, cooled it to 1400 K in 9 ps and then to 100 K, and relaxed it. r²SCAN at 500 eV (PAW, Γ point, dipole correction) then relaxed it for up to 12 steps, towards 0.12 eV/Å. Atoms tagged 0 stayed where the potentials put them, and those tagged 2 moved as one body. The undoped stacks' and crystalline oxides' values were calculated beforehand in the DFT code, with the same PAW files. A threshold shift is the vacuum step of a blank, which is the same stack with a layer of HfO₂, less this stack's.", "check_against_measurements": "This method missed its check: for six elements, differences between mean shifts were 0.32 V off, where 0.25 was allowed and predicting no change gives 0.44. That supports a large change's direction, and not its size. The other quantities are unchecked. Measured with Sr alone, in other stacks: the most negative of five caps of unknown dose (Kirsch et al., Applied Physics Letters, 2008), whose shifts were 0.25 to 0.6 V in size (Sivasubramani et al., VLSI Symposium 2007). Measured with Ti alone, in other stacks: about +0.25 V for 1 nm of its oxide (Maeng et al., Applied Physics Letters 96, 082905, 2010).", "limits": "There is no silicon channel, gate metal or fixed charge, and the layer was put at the interface by hand. The potentials have no explicit long-range electrostatics. PET-MAD's energies favour large dipoles more than r²SCAN's do, so it probably exaggerates differences between layers. The slab's free faces can set its gap. The melt's height is fixed by an assumed volume for each oxide, which the added thickness mostly repeats.", "note": "This is one small glass. Its step scatters from glass to glass by 0.6 to 1.2 V, depending on the layer, so only the mean of many is a prediction. A state's shares are as the DFT code divides it among the atoms, and another division would give other shares.", "zero_of_the_shifts": "The blank only adds HfO₂ to HfO₂, which should shift nothing, yet its vacuum step lies 0.26 ± 0.05 V from that of the stack with no layer, for an unknown cause. So the zero of these shifts is unsure by about that much, and those from the blank were mostly more negative than the measured ones.", "threshold_shift_of_all_cells_V": {"mean": -0.597, "standard_error": 0.075, "cells": 128, "mean_from_the_stack_with_no_layer": -0.332}, "r2SCAN": {"vacuum_step_hafnia_less_silica_eV": -2.021, "slab_gap_eV": 2.69, "highest_filled_state_shares": {"O": 0.94, "Si": 0.04, "Hf": 0.0, "Sr": 0.02, "Ti": 0.0}, "lowest_empty_state_shares": {"O": 0.24, "Si": 0.01, "Hf": 0.03, "Sr": 0.01, "Ti": 0.72}, "threshold_shift_V": 0.501, "largest_force_left_eV_per_angstrom": 0.088, "dopants": {"Sr": {"effective_coordination_number": 5.33, "oxygen_bond_angstrom": 2.489, "share_of_its_oxygens_on_Si": 0.42, "share_of_its_oxygens_on_Hf": 0.53}, "Ti": {"effective_coordination_number": 4.46, "oxygen_bond_angstrom": 1.881, "share_of_its_oxygens_on_Si": 0.25, "share_of_its_oxygens_on_Hf": 0.62}}, "Si_O_Si_bridges": 43, "oxygens_on_one_Si": 9, "O_O_bonds": 0}, "structure_from_the_learned_potentials": {"cell_angstrom": [10.5, 10.5, 29.0], "elements": "O Si O Si O O O Si O O Si Si O O Si Si O Si O Si O O O O O O Si O O Si Si O Si O O O O O O O O O Si O Si Si Si Si O O O O O O O O Si Si O O O O Si Si O O Si O O O O Si O O Hf O Hf O O O O O O O Hf Hf O Hf O O O O O O O O O O O Hf O Hf O O O Hf Hf O Hf O Hf O O O O Hf O O O O O Hf Hf Hf O Hf O Hf O O O O O Hf Hf O Hf Hf Hf O Hf O Hf O O O Sr O O Sr O O Ti Ti O Sr O O Ti Ti O O O Sr", "tags": "10011010111001110001011000111001110010000001100101111000100010110011111012112111111111122212211122222221211122212221212122211111222121122221112211111111111111111111", "positions_angstrom": [[5.536, 0.383, 11.504], [8.084, 5.656, 6.606], [2.458, 1.23, 7.803], [2.288, 0.546, 11.222], [3.997, 6.048, 9.942], [4.621, 7.228, 5.511], [2.625, 3.116, 9.777], [8.967, 0.831, 7.191], [3.634, 6.878, 12.395], [3.466, 0.081, 10.171], [3.097, 3.268, 11.294], [7.81, 8.662, 6.808], [7.625, 8.585, 8.441], [8.258, 6.815, 10.595], [2.919, 6.104, 11.176], [4.951, 10.007, 10.263], [8.011, 5.58, 8.235], [2.859, 3.557, 5.773], [8.404, 7.239, 6.279], [7.509, 5.9, 11.736], [5.014, 1.647, 7.249], [9.69, 9.359, 13.813], [7.807, 10.359, 12.542], [6.356, 9.006, 6.176], [0.539, 3.223, 7.971], [4.599, 8.04, 7.975], [6.178, 3.187, 10.999], [8.346, 5.498, 13.023], [6.25, 6.751, 12.38], [5.016, 5.669, 5.925], [3.93, 6.607, 8.401], [9.754, 9.747, 10.97], [1.228, 7.399, 9.206], [2.425, 4.675, 11.766], [9.648, 1.973, 6.242], [4.716, 5.544, 7.503], [1.1, 0.943, 10.181], [10.43, 6.488, 8.959], [6.643, 5.344, 5.841], [5.637, 10.237, 8.764], [2.336, 6.854, 8.159], [2.965, 3.714, 7.385], [6.07, 1.26, 8.396], [9.208, 8.418, 16.204], [4.999, 7.752, 12.224], [10.417, 3.417, 6.452], [4.815, 8.59, 6.445], [9.453, 10.39, 12.463], [9.85, 0.458, 8.485], [6.006, 0.787, 14.215], [5.078, 8.479, 10.781], [2.681, 1.917, 12.053], [1.682, 7.021, 10.723], [3.967, 4.629, 5.178], [7.546, 1.38, 7.749], [0.984, 8.976, 9.05], [6.544, 0.82, 12.667], [3.644, 0.997, 6.66], [3.87, 9.921, 6.23], [9.304, 4.615, 6.222], [4.679, 3.503, 11.478], [1.226, 3.705, 5.47], [8.684, 6.871, 9.045], [8.578, 9.405, 15.055], [8.76, 9.914, 6.403], [3.258, 1.998, 5.414], [0.137, 10.249, 9.681], [4.788, 8.746, 13.474], [6.105, 2.326, 9.633], [6.982, 4.581, 10.907], [3.511, 10.38, 15.279], [2.073, 2.758, 8.337], [7.125, 8.691, 14.8], [3.399, 9.054, 22.0], [8.774, 3.634, 17.331], [8.736, 7.718, 20.089], [1.647, 7.94, 22.285], [1.717, 7.626, 20.24], [7.042, 7.514, 18.063], [2.739, 1.813, 17.919], [5.369, 5.129, 19.692], [8.652, 5.124, 20.131], [5.111, 2.44, 19.868], [10.263, 4.837, 18.122], [3.366, 0.971, 19.709], [3.486, 6.048, 19.749], [3.386, 9.836, 18.094], [10.397, 0.027, 23.388], [8.646, 4.124, 23.814], [5.145, 4.124, 23.822], [0.092, 7.467, 18.204], [8.649, 1.319, 23.763], [1.649, 9.378, 23.812], [3.014, 7.09, 18.077], [7.089, 2.234, 17.892], [1.622, 5.079, 19.859], [10.396, 9.054, 21.999], [8.646, 9.376, 23.814], [5.146, 6.567, 23.764], [3.398, 5.274, 23.39], [10.394, 1.277, 21.803], [3.399, 0.024, 23.391], [1.644, 6.568, 23.757], [8.666, 1.938, 20.149], [1.643, 1.32, 23.76], [0.008, 1.181, 19.654], [10.352, 6.102, 19.761], [4.995, 8.072, 16.371], [6.897, 0.025, 23.39], [3.399, 3.804, 21.999], [8.645, 2.689, 22.288], [5.131, 10.426, 19.766], [6.893, 3.805, 22.001], [3.399, 1.278, 21.808], [5.147, 9.375, 23.817], [1.548, 3.677, 18.283], [6.892, 6.528, 21.808], [1.894, 4.574, 16.502], [6.894, 9.056, 21.998], [1.63, 2.42, 20.13], [10.396, 6.527, 21.804], [8.646, 7.94, 22.288], [6.895, 5.273, 23.392], [1.648, 8.808, 18.699], [7.232, 4.854, 17.887], [8.809, 8.655, 18.229], [7.367, 9.972, 18.757], [5.458, 8.894, 18.365], [1.65, 4.126, 23.814], [3.398, 6.528, 21.806], [5.15, 1.318, 23.766], [10.377, 2.343, 17.99], [8.648, 6.566, 23.758], [5.422, 3.836, 17.932], [7.069, 6.177, 19.666], [10.398, 3.802, 21.999], [5.147, 7.937, 22.289], [1.648, 2.689, 22.287], [10.398, 5.274, 23.387], [3.499, 4.447, 18.378], [6.798, 1.205, 19.655], [10.328, 9.999, 18.511], [5.146, 2.687, 22.291], [6.895, 1.279, 21.806], [4.904, 2.332, 16.498], [5.618, 10.458, 16.812], [6.975, 6.088, 15.31], [5.076, 7.676, 20.006], [6.935, 2.372, 12.235], [9.055, 3.269, 13.58], [2.464, 6.842, 15.37], [1.869, 9.848, 12.125], [3.268, 5.842, 16.568], [3.856, 0.812, 16.721], [9.226, 4.572, 15.705], [2.192, 8.771, 13.993], [8.275, 0.392, 15.67], [10.012, 1.324, 12.754], [5.353, 9.304, 15.161], [6.724, 1.51, 15.91], [1.721, 10.347, 20.042], [7.366, 3.054, 15.486], [4.974, 5.133, 16.357], [0.193, 6.297, 16.022]]}, "structure_after_r2SCAN": {"cell_angstrom": [10.5, 10.5, 29.0], "elements": "O Si O Si O O O Si O O Si Si O O Si Si O Si O Si O O O O O O Si O O Si Si O Si O O O O O O O O O Si O Si Si Si Si O O O O O O O O Si Si O O O O Si Si O O Si O O O O Si O O Hf O Hf O O O O O O O Hf Hf O Hf O O O O O O O O O O O Hf O Hf O O O Hf Hf O Hf O Hf O O O O Hf O O O O O Hf Hf Hf O Hf O Hf O O O O O Hf Hf O Hf Hf Hf O Hf O Hf O O O Sr O O Sr O O Ti Ti O Sr O O Ti Ti O O O Sr", "tags": "10011010111001110001011000111001110010000001100101111000100010110011111012112111111111122212211122222221211122212221212122211111222121122221112211111111111111111111", "positions_angstrom": [[5.711, 0.286, 11.533], [8.084, 5.656, 6.606], [2.458, 1.23, 7.803], [2.345, 0.57, 11.236], [4.015, 6.043, 9.935], [4.621, 7.228, 5.511], [2.662, 3.143, 9.769], [8.967, 0.831, 7.191], [3.67, 6.939, 12.358], [3.567, 0.117, 10.243], [3.186, 3.288, 11.275], [7.81, 8.662, 6.808], [7.625, 8.585, 8.441], [8.297, 6.814, 10.58], [2.948, 6.125, 11.164], [5.033, 9.991, 10.286], [8.011, 5.58, 8.235], [2.859, 3.557, 5.773], [8.404, 7.239, 6.279], [7.608, 5.846, 11.702], [5.014, 1.647, 7.249], [10.03, 9.228, 13.668], [8.06, 10.312, 12.487], [6.356, 9.006, 6.176], [0.539, 3.223, 7.971], [4.599, 8.04, 7.975], [6.272, 3.148, 11.008], [8.485, 5.515, 12.986], [6.274, 6.592, 12.275], [5.016, 5.669, 5.925], [3.93, 6.607, 8.401], [9.884, 9.71, 10.915], [1.227, 7.401, 9.203], [2.506, 4.688, 11.78], [9.648, 1.973, 6.242], [4.716, 5.544, 7.503], [1.18, 0.95, 10.151], [10.43, 6.488, 8.959], [6.643, 5.344, 5.841], [5.637, 10.237, 8.764], [2.336, 6.854, 8.159], [2.965, 3.714, 7.385], [6.07, 1.26, 8.396], [9.711, 8.142, 16.023], [5.113, 7.678, 12.161], [10.417, 3.417, 6.452], [4.815, 8.59, 6.445], [9.702, 10.323, 12.417], [9.85, 0.458, 8.485], [6.39, 0.648, 14.213], [5.142, 8.442, 10.739], [2.741, 1.952, 12.045], [1.688, 7.008, 10.718], [3.967, 4.629, 5.178], [7.546, 1.38, 7.749], [0.984, 8.976, 9.05], [6.786, 0.741, 12.626], [3.644, 0.997, 6.66], [3.87, 9.921, 6.23], [9.304, 4.615, 6.222], [4.772, 3.506, 11.479], [1.226, 3.705, 5.47], [8.693, 6.881, 9.027], [9.02, 9.187, 14.957], [8.76, 9.914, 6.403], [3.258, 1.998, 5.414], [0.202, 10.271, 9.64], [5.074, 8.663, 13.429], [6.125, 2.299, 9.644], [7.145, 4.496, 10.887], [3.964, 10.221, 15.24], [2.073, 2.758, 8.337], [7.562, 8.52, 14.651], [4.088, 8.827, 21.863], [9.436, 3.426, 17.14], [9.417, 7.518, 19.927], [2.335, 7.712, 22.149], [2.365, 7.419, 20.108], [7.695, 7.319, 17.913], [3.33, 1.614, 17.82], [6.063, 4.924, 19.566], [9.337, 4.926, 20.002], [5.774, 2.223, 19.782], [10.908, 4.658, 17.952], [4.032, 0.766, 19.6], [4.165, 5.82, 19.625], [4.031, 9.651, 18.01], [11.086, -0.201, 23.252], [9.335, 3.897, 23.678], [5.834, 3.896, 23.685], [0.762, 7.295, 18.03], [9.337, 1.091, 23.627], [2.338, 9.151, 23.676], [3.685, 6.902, 17.992], [7.725, 2.049, 17.782], [2.276, 4.883, 19.719], [11.085, 8.827, 21.862], [9.334, 9.149, 23.678], [5.835, 6.34, 23.628], [4.087, 5.047, 23.254], [11.083, 1.05, 21.667], [4.088, -0.204, 23.254], [2.333, 6.341, 23.621], [9.342, 1.723, 20.014], [2.332, 1.092, 23.624], [0.683, 0.998, 19.505], [11.023, 5.915, 19.602], [5.569, 7.864, 16.296], [7.586, -0.203, 23.254], [4.088, 3.577, 21.863], [9.334, 2.461, 22.152], [5.797, 10.22, 19.652], [7.582, 3.578, 21.864], [4.087, 1.05, 21.672], [5.836, 9.148, 23.681], [2.209, 3.506, 18.146], [7.58, 6.301, 21.672], [2.58, 4.46, 16.394], [7.583, 8.828, 21.862], [2.298, 2.23, 20.005], [11.085, 6.299, 21.668], [9.334, 7.712, 22.152], [7.584, 5.046, 23.256], [2.3, 8.624, 18.59], [7.925, 4.668, 17.737], [9.464, 8.471, 18.077], [8.021, 9.771, 18.621], [6.111, 8.695, 18.251], [2.338, 3.899, 23.678], [4.087, 6.3, 21.67], [5.839, 1.091, 23.63], [11.038, 2.162, 17.846], [9.337, 6.338, 23.622], [6.082, 3.664, 17.804], [7.755, 5.971, 19.521], [11.087, 3.575, 21.862], [5.836, 7.71, 22.153], [2.337, 2.461, 22.15], [11.087, 5.047, 23.251], [4.169, 4.211, 18.298], [7.462, 1.001, 19.527], [10.98, 9.813, 18.371], [5.835, 2.46, 22.154], [7.584, 1.052, 21.67], [5.512, 2.157, 16.433], [6.176, 10.254, 16.708], [7.588, 6.039, 15.366], [5.761, 7.461, 19.887], [7.066, 2.313, 12.204], [9.395, 3.299, 13.332], [3.092, 6.792, 15.287], [1.931, 9.881, 12.153], [3.918, 5.749, 16.438], [4.434, 0.639, 16.64], [9.884, 4.365, 15.511], [2.504, 8.768, 13.96], [8.769, 0.123, 15.674], [10.253, 1.253, 12.735], [5.816, 9.12, 15.068], [7.283, 1.321, 15.836], [2.372, 10.152, 19.931], [8.007, 2.826, 15.388], [5.618, 4.976, 16.28], [0.841, 6.084, 15.862]]}, "run_times": ["melt and quench of 2 cells with the learned potential PET-MAD, 64 runs (164 atoms): 2,207 to 5,026 s each on 4 vCPUs (AMD EPYC, Intel Xeon).", "r²SCAN relaxation, 128 runs (164 atoms): 118 to 1,129 s each on 16 vCPUs (AMD EPYC, Intel Xeon).", "HSE06 single point, 4 runs (164 atoms): 443 to 894 s each on 16 vCPUs (AMD EPYC, Intel Xeon)."]}